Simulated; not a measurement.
{"what": "The least recoil energy that knocks O off a surface, as in sputtering and in the ion step of plasma atomic layer etching", "surface": "bare monoclinic HfO₂(-111)", "kick": "It's given to the O atom, 50° from the outward normal, towards one azimuth that was drawn at random from those with no atom straight ahead.", "series": "Other records change the material, its ending, the modifier, its coverage, the kicked atoms or the angle.", "method": "Born–Oppenheimer molecular dynamics in plane-wave PAW DFT, with r²SCAN in VASP, a cutoff of 400 eV and no dipole correction. It has Γ alone, Gaussian smearing of 0.08 eV, whose free energy it follows, and the PAW files Hf_pv and O.", "search": "The kicked atoms are given one common velocity, and the rest start still, at 0 K. Velocity Verlet moves them on VASP's forces, with no thermostat and a time step that keeps each move under about 0.1 Å. As bonds stretch, the electrons are solved again from spin-polarised starts, and a lower state is taken. A trial near the threshold then goes back to about where that state became the lower. The energy that it still gains is added to the outward motion of the kicked atoms and their ligands. A trial ends once the leading atom has turned back, or has come clear, with whatever it carries, by 2.5 Å more than the covalent radii's sum and at least 4 Å, or by 0.8 Å less once it's over the whole slab and pulled by under 0.2 eV/Å. One that does neither in 1.6 ps or 700 steps, or that nears the slab's next image, counts as not leaving. One that is clear counts as leaving if it has energy to spare. That is its kinetic energy along the normal, less the binding that remains and the numerical drift of the total energy, of which a hot molecule, or one with atoms that weren't kicked, is charged only its rise's share. The binding comes from the slab and the fragment calculated apart, each neutral and as it stands. Kicks are tried until one that takes it off and one that doesn't lie within 6%. That assumes that a stronger kick never does less, which can fail where the atom runs into others or can take them with it. Where that seemed likely, a weaker kick was tried too.", "limits": "This is one site and one direction, and counts only the first flight. What leaves is taken to be neutral, and the electrons stay in their lowest state that was found. Their total spin is free to change, which a real flight may be too quick for, and would then cost more. There are no vibrations, which would spread the threshold, and no spin–orbit coupling, which would lower it for a heavy open-shell atom. It isn't the ion energy at which sputtering begins, since an ion passes on only part of its energy, and that has to be turned outwards.", "check_against_measurements": "Three thresholds in r²SCAN were checked against electron-beam damage. A threshold's largest part is the energy to free an atom, which was checked by 24 elements' cohesive energies, without zero-point or spin–orbit terms. In r²SCAN those are a mean of 0.36 eV (6%) off, and the differences between elements 0.51 eV (25%), of which 94% have the right sign. The three thresholds meet the marks that were set beforehand, and those differences miss theirs, of 20%. Neither check has a surface of this sort, so it's unchecked.", "slab": "Hf₃₆O₇₂, over 131 Å². The slab was cut from the bulk crystal, with 3 trilayers, of which the lowest is held. Its back is bare and relaxed. Its lattice is r²SCAN+rVV10's, from our DFT code. Its free atoms were relaxed in r²SCAN in VASP, to a largest force of 0.04 eV/Å.", "threshold_in_r²SCAN": {"eV": 16.1, "between_eV": [15.27, 16.11], "found": "where the spare energy vanishes, by interpolation", "the_O_leaves_just_above_it_as": "O", "ratio_to_the_frozen_removal_energy": 1.63, "note": "After a kick of 15.27 eV, O comes clear, but too slowly along the normal to get away. It then still has 4.5 eV of sideways motion, and wasn't followed further, so it might bounce off, and a kick under this threshold remove it in the end."}, "the_kicked_atoms": {"about": "In r²SCAN, before the kick. Bonds are judged by distance, up to 1.25 times the covalent radii's sum, but none is counted between a compound's cations, and only one for an H on a non-metal. Bader's charges scatter by about 0.1 e between like atoms.", "kicked_mass_Da": 16.0, "depth_of_the_O_under_the_highest_atom_Å": 0.0, "bonds_to_the_rest_Å": {"O–Hf": [1.96, 1.96]}, "Bader_charges_e": {"the_kicked_O": -1.2, "mean_of_the_atoms_that_hold_it": {"Hf": 2.6}}, "the_slab's_gap_on_these_k_points_eV": 4.6}, "frozen_removal_energy": {"about": "The energy to take the kicked atoms far away with every atom frozen, theirs and the slab's, as single points on the r²SCAN structure. The slab and the free atoms are each neutral, and each the lowest that a few starting spins led to. The other methods start from r²SCAN's electronic states, and only rVV10 has long-range dispersion. Nothing relaxes, so it's more than a desorption energy.", "eV": {"r²SCAN": 9.85, "r²SCAN+rVV10": 9.91, "PBEsol": 10.19, "RPBE": 9.26, "HSE06": 9.53}, "the_methods": "agree that it costs energy", "spread_eV": 0.93, "spread_%_of_r²SCAN's": 9.5, "moments_in_r²SCAN_μB": {"free O": 2, "the slab that is left": 0.0}}, "trials_in_r²SCAN": [{"kick_eV": 15.27, "outcome": "O comes clear, but would fall back", "after_fs": 77, "steps_calculated": 84, "highest_rise_Å": 3.15, "kinetic_energy_along_the_normal_eV": 0.39, "binding_that_remains_eV": 0.72, "spare_eV": -0.38, "drift_of_the_total_energy_%_of_the_kick": 0.3}, {"kick_eV": 16.11, "outcome": "O leaves", "after_fs": 67, "steps_calculated": 91, "highest_rise_Å": 3.26, "kinetic_energy_along_the_normal_eV": 0.79, "binding_that_remains_eV": 0.68, "spare_eV": 0.01, "drift_of_the_total_energy_%_of_the_kick": 0.6}, {"kick_eV": 17.0, "outcome": "O leaves", "after_fs": 65, "steps_calculated": 81, "highest_rise_Å": 3.39, "kinetic_energy_along_the_normal_eV": 1.06, "binding_that_remains_eV": 0.72, "spare_eV": 0.35, "drift_of_the_total_energy_%_of_the_kick": -0.1}, {"kick_eV": 18.68, "outcome": "O leaves", "after_fs": 55, "steps_calculated": 77, "highest_rise_Å": 3.39, "kinetic_energy_along_the_normal_eV": 1.8, "binding_that_remains_eV": 0.79, "spare_eV": 0.94, "drift_of_the_total_energy_%_of_the_kick": 0.4}, {"kick_eV": 21.92, "outcome": "O leaves", "after_fs": 45, "steps_calculated": 69, "highest_rise_Å": 3.4, "kinetic_energy_along_the_normal_eV": 3.27, "binding_that_remains_eV": 0.79, "spare_eV": 2.38, "gained_by_changes_of_spin_state_eV": 0.03, "drift_of_the_total_energy_%_of_the_kick": 0.5}], "the_slowest_flight_that_left": {"about": "In r²SCAN, after the kick of 16.11 eV. The rise, the kinetic energy and the pull are along the normal, for the centre of mass of the kicked atoms with any ligands that hung on them, less any that have broken away. Their moment is that within the PAW spheres, which hold only part of it.", "columns": ["fs", "rise_Å", "kinetic_energy_eV", "the_cell's_potential_energy_eV", "pull_back_eV_per_Å", "moment_μB"], "rows": [[5.99, 0.51, 5.03, 2.92, 4.92, 0.0], [13.85, 1.04, 2.87, 7.11, 2.33, 0.58], [22.92, 1.54, 2.2, 8.2, 1.28, 0.95], [33.45, 2.04, 1.64, 8.75, 1.02, 0.95], [45.4, 2.53, 1.15, 9.31, 0.85, 1.06], [59.94, 3.03, 0.86, 9.74, 0.36, 1.18]], "hardest_pull_eV_per_Å": 4.92, "at_a_rise_of_Å": 0.51, "as_O_comes_clear": {"angle_from_the_normal_deg": 68, "kinetic_energy_of_its_sideways_motion_eV": 5.06, "kinetic_energy_of_the_slab_eV": 0.48, "largest_move_of_an_atom_of_the_slab_Å": 0.34}}, "least_energy_of_a_particle_that_could_give_the_kick": {"about": "By the kinematics of one elastic head-on collision, from the r²SCAN threshold. They hold only for one direct hit from behind the atom, as by an electron that has crossed a thin foil, and aren't thresholds for a plasma's ions.", "an_ion_eV": {"He": 25.1, "Ne": 16.3, "Ar": 19.7, "Kr": 29.9, "Xe": 41.5}, "an_electron_keV": 106.0}, "tests_of_the_method": {"The frozen removal energy in r²SCAN on a shifted 2×2 mesh": {"eV": 9.86, "difference_eV": 0.01, "difference_%": 0.1}}, "structure": {"about": "In Å, with atoms counted from 0.", "cell": [[11.87, 0.0, 0.0], [-4.945, 11.033, 0.0], [0.0, 0.0, 22.8]], "symbols": ["O", "O", "O", "O", "O", "O", "O", "O", "O", "Hf", "Hf", "Hf", "O", "O", "O", "Hf", "Hf", "Hf", "Hf", "Hf", "Hf", "O", "O", "O", "Hf", "Hf", "Hf", "O", "O", "O", "O", "O", "O", "O", "O", "O", "O", "O", "O", "O", "O", "O", "O", "O", "O", "Hf", "Hf", "Hf", "O", "O", "O", "Hf", "Hf", "Hf", "Hf", "Hf", "Hf", "O", "O", "O", "Hf", "Hf", "Hf", "O", "O", "O", "O", "O", "O", "O", "O", "O", "O", "O", "O", "O", "O", "O", "O", "O", "O", "Hf", "Hf", "Hf", "O", "O", "O", "Hf", "Hf", "Hf", "Hf", "Hf", "Hf", "O", "O", "O", "Hf", "Hf", "Hf", "O", "O", "O", "O", "O", "O", "O", "O", "O"], "positions": [[-3.286, 10.529, 2.0], [2.319, 6.852, 2.0], [7.924, 3.174, 2.0], [4.985, 4.093, 2.448], [10.59, 0.416, 2.448], [-0.62, 7.771, 2.448], [4.385, 0.5, 2.553], [5.045, 7.855, 2.553], [-1.22, 4.177, 2.553], [-1.768, 9.662, 2.904], [3.837, 5.984, 2.904], [9.442, 2.306, 2.904], [2.559, 4.306, 2.949], [8.164, 0.628, 2.949], [-3.046, 7.983, 2.949], [3.79, 2.556, 3.16], [4.451, 9.911, 3.16], [-1.815, 6.234, 3.16], [0.645, 3.773, 3.445], [6.25, 0.095, 3.445], [6.91, 7.45, 3.445], [1.771, 1.988, 3.136], [2.431, 9.343, 3.136], [8.036, 5.665, 3.136], [0.579, 0.316, 3.425], [1.239, 7.671, 3.425], [6.844, 3.994, 3.425], [5.826, 2.098, 3.943], [6.486, 9.454, 3.943], [0.221, 5.776, 3.943], [0.09, 9.564, 4.154], [5.695, 5.886, 4.154], [-0.571, 2.208, 4.154], [-2.697, 10.416, 4.492], [2.908, 6.738, 4.492], [8.513, 3.06, 4.492], [3.738, 2.889, 5.126], [4.398, 10.244, 5.126], [-1.868, 6.567, 5.126], [1.03, 3.856, 5.49], [6.635, 0.179, 5.491], [7.295, 7.534, 5.49], [0.225, 0.263, 5.724], [0.885, 7.619, 5.724], [6.49, 3.941, 5.724], [5.486, 2.024, 6.025], [6.146, 9.379, 6.025], [-0.119, 5.702, 6.025], [4.219, 0.429, 6.198], [4.879, 7.784, 6.198], [-1.386, 4.106, 6.198], [0.368, 9.592, 6.267], [5.973, 5.914, 6.267], [-0.292, 2.236, 6.267], [-2.666, 10.894, 6.492], [2.939, 7.217, 6.492], [8.544, 3.539, 6.492], [-1.57, 9.025, 6.571], [4.035, 5.347, 6.572], [9.64, 1.67, 6.572], [2.766, 3.751, 6.733], [8.371, 0.073, 6.733], [-2.839, 7.428, 6.733], [1.763, 1.837, 7.03], [2.424, 9.192, 7.03], [8.029, 5.515, 7.03], [1.616, 5.596, 7.261], [7.221, 1.918, 7.262], [-3.989, 9.273, 7.262], [4.516, 2.888, 7.629], [5.176, 10.243, 7.629], [-1.09, 6.565, 7.628], [0.398, 10.054, 8.271], [6.003, 6.375, 8.272], [-0.263, 2.697, 8.272], [-2.396, 10.923, 8.604], [3.21, 7.246, 8.603], [8.814, 3.568, 8.604], [2.425, 3.68, 8.816], [8.031, 0.002, 8.817], [-3.18, 7.357, 8.816], [1.403, 1.784, 9.338], [2.063, 9.139, 9.338], [7.668, 5.461, 9.338], [0.22, 0.109, 9.637], [0.879, 7.464, 9.632], [6.485, 3.786, 9.638], [2.001, 5.683, 9.307], [7.606, 2.005, 9.308], [-3.604, 9.36, 9.308], [4.464, 3.218, 9.593], [5.125, 10.573, 9.593], [-1.141, 6.896, 9.592], [5.689, 1.472, 9.791], [6.35, 8.827, 9.791], [0.084, 5.15, 9.792], [-0.529, 10.827, 9.846], [5.076, 7.149, 9.846], [-1.189, 3.472, 9.846], [-1.738, 8.961, 10.192], [3.867, 5.284, 10.192], [9.472, 1.606, 10.192], [3.269, 1.685, 10.296], [3.929, 9.04, 10.296], [-2.336, 5.362, 10.296], [0.322, 2.612, 10.751], [0.981, 9.965, 10.751], [6.587, 6.289, 10.752]], "held_atoms": [0, 1, 2, 3, 4, 5, 6, 7, 8, 9, 10, 11, 12, 13, 14, 15, 16, 17, 18, 19, 20, 21, 22, 23, 24, 25, 26, 27, 28, 29, 30, 31, 32, 33, 34, 35], "kicked_atoms": [105], "direction_of_the_kick": [0.006, -0.766, 0.643], "moves_of_over_0.2_Å_by_the_end_of_the_trial_at_16.11_eV": {"O 84": [-0.11, 0.08, -0.31], "O 95": [0.09, -0.16, 0.26], "O 99": [0.1, -0.1, -0.15], "O 105": [0.21, -5.63, 3.26]}}, "run_times": ["r²SCAN relaxation in VASP (108 atoms): 691 s on 32 vCPUs (AMD EPYC).", "single point in VASP (r²SCAN), 9 runs (107 to 108 atoms): 184 to 947 s each on 32 vCPUs (AMD EPYC, Intel Xeon).", "single points of a free atom or molecule in VASP, in several spin states (r²SCAN) (1 atoms): 37 s on 16 vCPUs (AMD EPYC).", "a leg of a r²SCAN trajectory in VASP, 28 runs (108 atoms): 2,860 to 7,254 s each on 32 vCPUs (AMD EPYC, Intel Xeon).", "single points in VASP (r²SCAN, r²SCAN+rVV10, PBEsol, RPBE), 2 runs (107 to 108 atoms): 227 to 297 s each on 32 vCPUs (AMD EPYC).", "single points of a free atom or molecule in VASP, in several spin states (r²SCAN, r²SCAN+rVV10, PBEsol, RPBE) (1 atoms): 45 s on 16 vCPUs (AMD EPYC).", "r²SCAN single point in VASP, with Bader's charges by critic2 (108 atoms): 170 s on 32 vCPUs (AMD EPYC).", "single points in VASP (r²SCAN, HSE06), 2 runs (107 to 108 atoms): 866 to 912 s each on 32 vCPUs (AMD EPYC).", "single points of a free atom or molecule in VASP, in several spin states (r²SCAN, HSE06) (1 atoms): 55 s on 16 vCPUs (AMD EPYC)."]}